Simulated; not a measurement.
{"formula": "WCrCoIr", "space_group": "Pmmm", "property": "relaxed structure and formation energy", "method": {"name": "r²SCAN", "program": "dft", "known_error": "On magnetic metals in our tests, it missed measured formation enthalpies by 0.08 eV per atom and volumes by 2% on average. Its competing phases and elements may have used any of our builds. Put on one zero, their energies agreed within 0.13 meV per atom in nine of ten, but about one magnetic run in fifty ended in another state."}, "notes": ["A learned potential took the relaxation's first steps, and DFT finished it. No distortion of lower symmetry was looked for, except any that an order of spins or orbitals brings, so the crystal may be unstable against one.", "The values with spin–orbit coupling rest on a further run, with no atom moved and the spins started along c. All the others leave it out.", "The hull is built from a list of measured and predicted phases of these elements, in the same method. Most of those were relaxed by a learned potential and then loosely by DFT, which in a few left the potential's cell as it was.", "In our tests the cohesive energies of 22 transition metals missed by 0.4 eV per atom on average, and a compound carries its elements' errors in proportion.", "The states at the Fermi level are averaged over about 0.1 eV.", "Our list of phases has no other structure of this formula, so none was compared.", "r²SCAN puts the magnetic metals Cr, Fe and Co too low in energy beside many of their compounds, so one that has been made can seem unstable, most of all where that element is among its competing phases. In our tests, the formation energies of CoSb, Co₂P, Zr₂Co, HfCo₂, FeGe, FeSi and Cr₃Si lay about 0.1 to 0.2 eV per atom above measured ones, but those of Pt's alloys with Cr or Fe (CrPt₃, FePt, FePt₃ and Fe₃Pt) lay about as far below.", "r²SCAN can give a metal moments that are too large, or that the real one lacks, and can choose the wrong order."], "caution": "Some of these results are doubtful; see the notes after them.", "values": {"formation_energy_eV_per_atom": -0.008, "energy_above_hull_meV_per_atom": 143, "cohesive_energy_eV_per_atom": 5.83, "band_gap_eV": 0.0, "states_at_fermi_level_per_eV_per_atom": 0.76, "unenhanced_sommerfeld_coefficient_mJ_per_K2_per_mol_of_atoms": 1.8, "density_g_per_cm3": 15.37, "volume_Å3_per_atom": 13.16, "magnetic_order": "ferrimagnetic", "kind_of_order_is_decided_in_this_method": false, "net_moment_μB_per_formula_unit": 0.96, "formation_energy_with_spin_orbit_eV_per_atom": -0.008, "band_gap_with_spin_orbit_eV": 0.0, "states_at_fermi_level_with_spin_orbit_per_eV_per_atom": 0.76, "dimensions_of_bonding": 3, "is_polar": false, "nearest_neighbours_Å": {"Co–Ir": 2.64, "W–Cr": 2.64}, "neighbours": {"W": "4 Cr at 2.64 Å, 4 Co at 2.64 Å and 4 Ir at 2.67 Å [cuboctahedron]", "Cr": "4 W at 2.64 Å, 4 Ir at 2.64 Å and 4 Co at 2.67 Å [cuboctahedron]", "Co": "4 Ir at 2.64 Å, 4 W at 2.64 Å and 4 Cr at 2.67 Å [cuboctahedron]", "Ir": "4 Co at 2.64 Å, 4 Cr at 2.64 Å and 4 W at 2.67 Å [cuboctahedron]"}, "shortest_distances_of_other_pairs_Å": {"W–W": 3.7, "Cr–Cr": 3.7, "Co–Co": 3.7, "Ir–Ir": 3.7}, "lowest_mixture_of_other_formulas": [{"formula": "WIr", "space_group": "Pmma", "share_of_atoms": 0.5, "formation_energy_eV_per_atom": -0.301, "structure_is_from": "the Materials Project"}, {"formula": "Co", "share_of_atoms": 0.25}, {"formula": "Cr", "share_of_atoms": 0.25}], "energy_above_that_mixture_meV_per_atom": 143}, "structure": {"cell": {"a": 3.697, "b": 3.78, "c": 3.765}, "sites": [["W", "1a", 0, 0, 0], ["Cr", "1d", 0.5, 0, 0.5], ["Co", "1f", 0.5, 0.5, 0], ["Ir", "1g", 0, 0.5, 0.5]], "relaxed_in": "r²SCAN", "before_relaxation": {"source": "a calculated one from the Alexandria database", "space_group": "Pmmm", "cell": {"a": 3.673, "b": 3.782, "c": 3.792}, "sites": [["W", "1a", 0, 0, 0], ["Cr", "1d", 0.5, 0, 0.5], ["Co", "1f", 0.5, 0.5, 0], ["Ir", "1g", 0, 0.5, 0.5]]}}, "notes_on_the_results": {"notes": ["The formation energy is relative to bcc W, antiferromagnetic bcc Cr, ferromagnetic fcc Co (lower in r²SCAN than its usual form) and fcc Ir.", "The magnetic order is undecided, since the lowest states are too close to rank with confidence."]}, "run_times": {"relaxation_and_ground_state": ["The learned potential PET-OMat, first guess at the structure, which DFT may not use (4 atoms): 7 s on 4 vCPUs (AMD EPYC).", "r²SCAN single point, 4 runs (4 atoms, spin-polarised): from 56 s (200 k-points) to 3.4 min (700 k-points, light settings) on 4 vCPUs (AMD EPYC), summing to 9.8 min.", "r²SCAN relaxation, 8 runs (spin-polarised): from 12 s (4 atoms, 640 k-points, 7 steps) to 53 s (4 atoms, 4,050 k-points, 6 steps) on 16 vCPUs, summing to 3.4 min.", "r²SCAN single point, 14 runs (light settings): from 8 s (4 atoms, 896 k-points, spin-polarised) to 35 s (8 atoms, 448 k-points, spin-polarised) on 4 vCPUs (AMD EPYC), summing to 5.1 min.", "r²SCAN single point, 5 runs (8 atoms, spin-polarised): from 11 s (448 k-points, light settings) to 21 s (2,025 k-points) on 16 vCPUs (AMD EPYC), summing to 71 s.", "r²SCAN single point with band energies (4 atoms, 4,050 k-points, bands at 615 k-points, spin-polarised): 25 s on 16 vCPUs (AMD EPYC).", "r²SCAN single point with density of states (4 atoms, 2,662 k-points, spin-polarised): 18 s on 16 vCPUs (AMD EPYC).", "r²SCAN+SOC single point with density of states (4 atoms, 2,662 k-points): 32 s on 16 vCPUs (AMD EPYC).", "Together these used 2.6 vCPU-hours."]}}